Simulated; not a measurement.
{"formula": "BaMg2F6", "space_group": "P4/mmm", "property": "band gap", "method": {"name": "HSE06, without phonons or spin–orbit coupling, but for the values that name the coupling", "program": "dft"}, "structure": {"cell": {"a": 3.951, "c": 8.314}, "sites": [["Ba", "1a", 0, 0, 0], ["Mg", "2h", 0.5, 0.5, 0.2761], ["F", "1c", 0.5, 0.5, 0], ["F", "1d", 0.5, 0.5, 0.5], ["F", "4i", 0, 0.5, 0.2277]], "relaxed_in": "r²SCAN", "starting_structure": "a calculated one, made by putting other elements into a structure from the Materials Project or the Crystallography Open Database and relaxing it with the learned potential PET-OMat"}, "values": {"band_gap_eV": 9.39, "gap_type": "indirect", "valence_top_at": "M", "conduction_bottom_at": "Γ", "least_direct_gap_eV": 9.52, "least_direct_gap_at": "Γ", "band_gap_with_spin_orbit_eV": 9.37}, "ground_state": {"method": "r²SCAN", "program": "dft", "energy_above_hull_meV_per_atom": 44, "band_gap_eV": 8.07, "magnetic_order": "none"}, "notes_on_the_results": {"notes": ["The gap with spin–orbit coupling is HSE06's, less the 0.02 eV that the coupling takes from the gap in r²SCAN on this structure."], "on_the_method": {"known_error": "In our tests on 19 halides to which it gave over 6 eV, HSE06 was 2 eV narrower than the measured gap on average."}}, "run_times": {"this_property": ["HSE06 single point with band energies (9 atoms, 75 k-points, bands at 6 k-points): 12 s on 16 vCPUs (AMD EPYC).", "r²SCAN+SOC single point with band energies (9 atoms, 64 k-points, with a search for the band edges over many further k-points): 12 s on 16 vCPUs (AMD EPYC).", "Together these used 6.4 vCPU-minutes.", "Of these, the runs added for a study of the band edges with spin–orbit coupling (methods run: r²SCAN+SOC) used 3.2 vCPU-minutes.", "A calculation may also rest on runs that weren't added for it."]}}